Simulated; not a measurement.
{"formula": "C2H20CdN6O12S2", "space_group": "P-1", "property": "relaxed structure and formation energy", "method": {"name": "r²SCAN+rVV10", "program": "dft", "known_error": "On molecular and organic crystals with hydrogen in our tests, none with a Hubbard U, it put 14 formation energies 0.1 eV per atom below their measured enthalpies, and made volumes 5% too small, on average. Its competing phases and elements may have used any of our builds. Put on one zero, their energies agreed within 0.13 meV per atom in nine of ten, but about one magnetic run in fifty ended in another state."}, "notes": ["The hull is built from a list of measured and predicted phases of these elements, in the same method. Most of those were relaxed by a learned potential and then loosely by DFT, which in a few left the potential's cell as it was.", "The formation energy leaves out zero-point energy, which matters with so much hydrogen, and in our tests those of compounds rich in N–H bonds lay 0.06 to 0.19 eV per atom below their measured enthalpies.", "The cohesive energy is relative to free atoms, and not to free molecules.", "The groups are judged by their atoms' distances, and leave out bonds to metals.", "A label such as O1 counts that element's sites, in the structure's order.", "The formation energy is relative to hcp Cd, graphite, O₂ molecules, N₂ molecules, H₂ molecules and orthorhombic S₈.", "In a crystal of molecules, the gap in r²SCAN+rVV10 was typically 35 to 45% narrower than by G₀W₀ in our tests."], "caution": "Some of these results are doubtful; see the notes after them.", "structure": {"cell": {"a": 6.304, "b": 6.446, "c": 9.748, "alpha": 89.82, "beta": 97.56, "gamma": 110.19}, "sites": [["Cd", "1a", 0, 0, 0], ["C", "2i", 0.2228, 0.8421, 0.4893], ["O", "2i", 0.0386, 0.3276, 0.1064], ["O", "2i", 0.1501, 0.1529, 0.8086], ["O", "2i", 0.3244, 0.3905, 0.6327], ["O", "2i", 0.3251, 0.5488, 0.8581], ["O", "2i", 0.345, 0.0496, 0.132], ["O", "2i", 0.4393, 0.6741, 0.1672], ["N", "2i", 0.1946, 0.8202, 0.6221], ["N", "2i", 0.2444, 0.0333, 0.4309], ["N", "2i", 0.2242, 0.6682, 0.4158], ["H", "2i", 0.0814, 0.6091, 0.8905], ["H", "2i", 0.1849, 0.4506, 0.1153], ["H", "2i", 0.1608, 0.9357, 0.6774], ["H", "2i", 0.1876, 0.6768, 0.6664], ["H", "2i", 0.2676, 0.1681, 0.4928], ["H", "2i", 0.2659, 0.0491, 0.3295], ["H", "2i", 0.2449, 0.5429, 0.4726], ["H", "2i", 0.2959, 0.693, 0.3269], ["H", "2i", 0.4078, 0.9295, 0.135], ["H", "2i", 0.4698, 0.1924, 0.1295], ["S", "2i", 0.34, 0.3564, 0.7827]], "relaxed_in": "r²SCAN+rVV10", "before_relaxation": {"source": "a measured one from the Crystallography Open Database", "space_group": "P-1", "cell": {"a": 6.411, "b": 6.459, "c": 10.015, "alpha": 90.18, "beta": 97.02, "gamma": 110}, "sites": [["Cd", "1a", 0, 0, 0], ["C", "2i", 0.2263, 0.8356, 0.4912], ["O", "2i", 0.042, 0.3259, 0.1035], ["O", "2i", 0.1582, 0.1569, 0.8183], ["O", "2i", 0.3036, 0.3704, 0.6355], ["O", "2i", 0.3201, 0.5547, 0.8481], ["O", "2i", 0.3399, 0.0381, 0.1241], ["O", "2i", 0.4443, 0.6633, 0.1743], ["N", "2i", 0.1944, 0.8219, 0.6199], ["N", "2i", 0.2394, 0.0201, 0.4298], ["N", "2i", 0.2401, 0.6635, 0.4261], ["H", "2i", 0.04, 0.635, 0.885], ["H", "2i", 0.152, 0.429, 0.115], ["H", "2i", 0.179, 0.926, 0.654], ["H", "2i", 0.209, 0.724, 0.649], ["H", "2i", 0.239, 0.136, 0.472], ["H", "2i", 0.243, 0.024, 0.362], ["H", "2i", 0.244, 0.572, 0.467], ["H", "2i", 0.287, 0.683, 0.355], ["H", "2i", 0.398, 0.938, 0.127], ["H", "2i", 0.447, 0.161, 0.127], ["S", "2i", 0.3349, 0.3569, 0.7825]]}}, "values": {"formation_energy_eV_per_atom": -0.894, "energy_above_hull_meV_per_atom": 40, "cohesive_energy_eV_per_atom": 3.98, "band_gap_eV": 5.03, "gap_is_direct": false, "least_direct_gap_eV": 5.13, "density_g_per_cm3": 2.24, "volume_Å3_per_atom": 8.56, "magnetic_order": "none", "covalent_groups_of_non_metals_per_formula_unit": {"CH6N3": 2, "H2O": 4, "SO4": 2}, "dimensions_of_bonding": 0, "is_polar": false, "nearest_neighbours_Å": {"O–H": 0.98, "N–H": 1.01, "C–N": 1.33, "O–S": 1.47, "Cd–O": 2.27}, "neighbours": {"Cd": "6 O (2 at 2.27, 2 at 2.28 and 2 at 2.30 Å) [CdO₆ octahedron, angles 83 to 97°]", "C": "3 N (2 at 1.33 and 1 at 1.34 Å)", "O1 and O5": "2 H at 0.98 to 0.99 Å (108 to 109° apart) and 1 Cd at 2.28 to 2.30 Å", "O2": "1 S at 1.49 Å and 1 Cd at 2.27 Å (S–O–Cd 135°)", "O3, O4 and O6": "1 S at 1.47 to 1.49 Å", "N1, N2 and N3": "2 H at 1.01 to 1.02 Å (116 to 121° apart) and 1 C at 1.33 to 1.34 Å", "H1 and H2": "1 O at 0.98 Å, facing 1 O at 1.76 to 1.78 Å (O–H···O 166 to 168°)", "H3, H5, H7 and H8": "1 N at 1.01 to 1.02 Å, facing 1 O at 1.89 to 1.94 Å (N–H···O 159 to 170°)", "H4 and H6": "1 N at 1.01 Å, facing 1 O at 2.05 to 2.23 Å (N–H···O 141 to 170°)", "H9 and H10": "1 O at 0.98 to 0.99 Å, facing 1 O at 1.72 to 1.75 Å (O–H···O 161 to 173°)", "S": "4 O (1 at 1.47, 1 at 1.48 and 2 at 1.49 Å)"}, "lowest_mixture_of_other_formulas": [{"formula": "(NH4)2SO4", "space_group": "Pna2_1", "share_of_atoms": 0.513, "formation_energy_eV_per_atom": -0.92, "structure_is_from": "the Materials Project"}, {"formula": "NH4HCO3", "space_group": "Pccn", "share_of_atoms": 0.274, "formation_energy_eV_per_atom": -0.965, "structure_is_from": "the Materials Project"}, {"formula": "(NH4)4(CO3)(HCO3)2·H2O", "space_group": "Fmm2", "share_of_atoms": 0.101, "formation_energy_eV_per_atom": -0.915, "structure_is_from": "the Materials Project"}, {"formula": "CdCO3", "space_group": "R-3c", "share_of_atoms": 0.055, "formation_energy_eV_per_atom": -1.547, "structure_is_from": "the Materials Project"}, {"formula": "N2", "space_group": "P4_2/mnm", "share_of_atoms": 0.033, "formation_energy_eV_per_atom": -0.047, "structure_is_from": "the Materials Project"}, {"formula": "CdS", "space_group": "P6_3mc", "share_of_atoms": 0.025, "formation_energy_eV_per_atom": -0.786, "structure_is_from": "the Materials Project"}], "energy_above_that_mixture_meV_per_atom": 40}, "measured": ["Measured at an unlisted temperature: a = 6.411 Å, b = 6.459 Å, c = 10.015 Å, α = 90.18°, β = 97.02° and γ = 110.00° (Fleck et al., Solid State Sciences 6, 469, 2004; COD 1529115). The relaxed volume is 4.7% smaller. In the measured cell, the relaxed fractional coordinates put every atom but H within 0.16 Å of its measured place, and every H within 0.39 Å. A measured place of H is often rough, above all where it was found with X-rays, which hardly see H and put it too near the atom that it is bonded to."], "notes_on_the_results": {"notes": ["DFT reaches this structure both by itself and after a learned potential has taken the relaxation's first steps. No distortion of lower symmetry was looked for, except any that an order of spins or orbitals brings, so the crystal may be unstable against one.", "Through its 6 O, Cd shares corners with 2 S. Through its 3 N, C shares no corner. Through its 4 O, S shares a corner with 1 Cd.", "The strongest bonds, judged by their lengths, form separate CdH₈S₂O₁₂ and CH₆N₃ groups, and the shortest contact between those is O–H at 1.72 Å. That joins two of one kind of part, and not parts of different kinds. Between atoms other than H it is O–O at 2.70 Å.", "Learned potentials relaxed some other structures of this formula and put them higher, and DFT didn't calculate them, so one may still be lower.", "The relaxed crystal is itself among the listed phases, one from the Materials Project, and the Materials Project or the COD lists a sample in its space group.", "No moments survive from a start with parallel spins.", "The band gap is indirect, from a point near k = (0.1, 0.35, −0.08) to Γ. The least direct gap lies at Γ. Here k is in the reciprocal axes of the conventional cell."]}, "run_times": {"relaxation_and_ground_state": ["The learned potential PET-MAD, first guess at the structure, which DFT may not use (43 atoms): 31 s on 4 vCPUs (AMD EPYC).", "r²SCAN+rVV10 single point, 2 runs (43 atoms, 24 k-points, spin-polarised): 8 to 9 s each on 16 vCPUs (AMD EPYC).", "r²SCAN+rVV10 relaxation, 4 runs (43 atoms): from 11 s (18 k-points, 5 steps) to 24 s (24 k-points, 10 steps) on 16 vCPUs (AMD EPYC), summing to 71 s.", "r²SCAN+rVV10 single point with band energies, 2 runs (43 atoms, 32 k-points): 9 s (bands at 30 k-points) and 21 s (bands at 131 k-points) on 16 vCPUs (AMD EPYC).", "Together these used 34 vCPU-minutes."]}}